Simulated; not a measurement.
{"formula": "Mg5Ni4Ag", "space_group": "P4/mmm", "property": "magnetic ground state among collinear orders", "method": {"name": "r²SCAN", "program": "dft", "known_error": "On metals of V to Ni other than oxides and halides in our tests, it told rightly whether a magnet has a net moment or is an antiferromagnet in 82 of 96, made strong magnets' net moments 14% too large on average, and gave moments to 13 of 22 that have no magnetic order. Its competing phases and elements may have used any of our builds. Put on one zero, their energies agreed within 0.13 meV per atom in nine of ten, but about one magnetic run in fifty ended in another state."}, "notes": ["The moments are spins alone, and a site's is that within a sphere whose radius is about 0.4 of its atom's shortest bond.", "A label such as Ni1 counts that element's sites, in the structure's order.", "Plain r²SCAN's moments in the antiferromagnetic metals that we tested were about right where the measured ones are large, but 1 to 2 μB too high where those are about 2 μB or less. Plain r²SCAN also gives moments, small or large, to many metals that have no magnetic order."], "caution": "Some of these results are doubtful; see the notes after them.", "values": {"magnetic_order": "antiferromagnetic", "kind_of_order_is_decided_in_this_method": false, "net_moment_μB_per_formula_unit": 0.0, "site_moments_μB": {"Ni1": [0.18, -0.18], "Ni2": [0.27, -0.27]}, "list_of_orders": [{"order": "the ground state's order (spins opposed in none of the Ni1–Ni1 pairs at 3.01 Å and all of the Ni2–Ni2 pairs at 7.06 Å)", "energy_meV_per_magnetic_atom": -0.4}, {"order": "spins opposed in 1/5 of the Ni1–Ni1 pairs at 3.01 Å and all of the Ni2–Ni2 pairs at 7.06 Å", "energy_meV_per_magnetic_atom": -0.1}, {"order": "parallel spins (0.2 μB on only half of the Ni)", "energy_meV_per_magnetic_atom": 0}]}, "structure": {"cell": {"a": 3.015, "c": 16.045}, "sites": [["Mg", "1a", 0, 0, 0], ["Mg", "2g", 0, 0, 0.1884], ["Mg", "2g", 0, 0, 0.3784], ["Ni", "2h", 0.5, 0.5, 0.0936], ["Ni", "2h", 0.5, 0.5, 0.2818], ["Ag", "1d", 0.5, 0.5, 0.5]], "relaxed_in": "r²SCAN", "starting_structure": "a calculated one from the Alexandria database"}, "ground_state": {"method": "r²SCAN", "program": "dft", "energy_above_hull_meV_per_atom": 52}, "notes_on_the_results": {"notes": ["By their coarse meshes of k-points, the list's energies can be several meV off.", "The magnetic order is undecided, since the lowest states are too close to rank with confidence. One of them has a net moment of 0.5 μB per formula unit, and the values are for another. Spins are parallel out to 6.74 Å, and opposed in all of the Ni2–Ni2 pairs at 7.00 Å and in none of the Ni1–Ni1 pairs at 7.38 Å. DFT often gives a metal weak moments that the real one lacks, so this one's may not be real.", "This is the lowest state found from 15 collinear starts. The list's distances and energies, per Ni, are from rougher runs with fewer k-points, on the structure relaxed from parallel spins. With the two compared states relaxed and with the full k-points, this state lies 1.3 meV per Ni below parallel spins. The list leaves out further states, from +0.9 up."]}}